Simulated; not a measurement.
{"formula": "MgFeSn2O6", "space_group": "P1", "property": "surface energy and band edges", "of": {"face": "(0 1 1)", "terminations": ["half a plane of O, with 2 O at 0.76 Å and Sn at 1.08 Å beneath it as cut", "half a plane of O, with 2 O at 0.86 Å and MgSn at 1.13 Å beneath it as cut"]}, "method": {"name": "r²SCAN+U (U = 2.5 eV on Fe) on a slab", "program": "dft"}, "notes": ["Those differ slightly, which adds to the error of any difference between the runs, and can by itself fail a check.", "The cut leaves half of one plane on each side, and a face that ends in a whole plane can have very different values.", "The slab's two sides differ, so its energy and stress are their means, and any pair of numbers is in the order of the terminations.", "With a U, the d or f electrons at a face may have several states, and no other was sought.", "The slab is bare and stoichiometric. A learned potential (PET-OMat) chose its cut.", "The values leave out spin–orbit coupling.", "The remaining notes are on the crystal's structure and ground state.", "In our tests on oxides, the gap in r²SCAN with a U missed measured ones by 0.5 eV on average, and was about as often too wide as too narrow.", "r²SCAN+U can choose the wrong magnetic order, or give one to a crystal that really has none.", "With a U, an order of the d orbitals can distort a crystal far more than it really does."], "caution": "Some of these results are doubtful; see the notes after them.", "structure": {"cell": {"a": 5.282, "b": 5.307, "c": 5.604, "alpha": 91.1, "beta": 117.22, "gamma": 119.67}, "sites": [["Mg", "1a", 0, 0, 0], ["Fe", "1a", 0.4304, 0.7117, 0.1499], ["Sn", "1a", 0.0122, 0.502, 0.5197], ["Sn", "1a", 0.4173, 0.2048, 0.6265], ["O", "1a", 0.203, 0.794, 0.3222], ["O", "1a", 0.2095, 0.9077, 0.8096], ["O", "1a", 0.509, 0.5988, 0.818], ["O", "1a", 0.5222, 0.3908, 0.3256], ["O", "1a", 0.8978, 0.294, 0.8095], ["O", "1a", 0.9319, 0.1187, 0.3252]], "relaxed_in": "r²SCAN+U (U = 2.5 eV on Fe)", "starting_structure": "a calculated one, made by putting other elements into a structure from the Materials Project or the Crystallography Open Database and relaxing it with the learned potential PET-OMat", "slab": {"atoms": 120, "thickness_A": 16.8, "surface_cell": {"a": 5.28, "b": 15.58, "gamma": 90.5}}}, "values": {"mean_surface_energy_J_per_m2": null, "ionisation_energy_eV": null, "electron_affinity_eV": null}, "ground_state": {"method": "r²SCAN+U", "program": "dft", "energy_above_hull_meV_per_atom": 19, "magnetic_order": "antiferromagnetic"}, "notes_on_the_results": {"notes": ["As cut, the slab has an electric field inside, from a polar cut or from charge that passes between its sides, and it wasn't relaxed. Another termination of this face needn't have one. Such a field tilts a slab's levels, and makes its energy depend on its thickness. So its figures are unreliable, and none is given as a value.", "The cut breaks 7.3 Fe–O (2.13 to 2.29 Å), 7.3 Mg–O (2.08 to 2.20 Å) and 4.9 Sn–O (2.11 to 2.14 Å) bonds per nm², for the two new faces together.", "The remaining notes are on the crystal's structure and ground state.", "The crystal's relaxation began in space group R3 with 10 atoms in the primitive cell, and didn't keep that symmetry.", "The lowest calculated mixture of competing phases rests on the fitted energy of Fe, with which that metal's compounds are usually off by 0.1 eV for each of its atoms, and seldom by over 0.3. Alloys and other metal-rich compounds of Fe are left out in r²SCAN+U, and one of them might lower the mixture."], "on_the_method": {"known_error": "None applies, since it gives no value."}}, "run_times": {"this_property": ["The learned potential PET-OMat, first guess at the structure, which DFT may not use (20 atoms): 10 s on 4 vCPUs (AMD EPYC).", "The learned potential PET-OMat, screening and relaxations of candidate slabs, 5 runs: from 64 s (at most 96 atoms, 1 face) to 4.0 min (at most 96 atoms, 13 faces) on 16 vCPUs (Intel Xeon), summing to 9.8 min.", "r²SCAN+U single point, 16 runs (spin-polarised): from 13 s (20 atoms, 48 k-points) to 24 min (60 atoms, 121 k-points, cell with vacuum) on 16 vCPUs (AMD EPYC), summing to 65 min.", "r²SCAN+U relaxation in a fixed cell, 7 runs (spin-polarised): from 28 s (20 atoms, 48 k-points, 5 steps) to 11 min (120 atoms, 8 k-points, cell with vacuum, 6 steps) on 16 vCPUs (AMD EPYC), summing to 29 min.", "r²SCAN+U single point with band energies, 3 runs (spin-polarised): from 8 s (20 atoms, 32 k-points, bands at 1 k-point) to 9.0 min (120 atoms, 8 k-points, bands at 22 k-points, cell with vacuum) on 16 vCPUs (AMD EPYC), summing to 14 min.", "HSE06 single point with band energies (20 atoms, 32 k-points, bands at 1 k-point, spin-polarised): 2.0 min on 16 vCPUs (Intel Xeon).", "PBEsol+U single point, 2 runs (20 atoms, 12 k-points, spin-polarised): 14 s each on 4 vCPUs (Intel Xeon).", "PBEsol+U search for the lowest filling of the orbitals (20 atoms, 12 k-points, spin-polarised, light settings): 59 s on 4 vCPUs (Intel Xeon Platinum 8259CL).", "HSE06 single point with band energies (20 atoms, 32 k-points, bands at 1 k-point, spin-polarised): 6.1 min on 16 vCPUs (AMD EPYC).", "HSE06 single point (40 atoms, 16 k-points, spin-polarised, cell with vacuum): 77 min on 16 vCPUs (AMD EPYC).", "HSE06 single point (80 atoms, 3 k-points, spin-polarised, cell with vacuum): 4.6 h on 32 vCPUs (AMD EPYC).", "HSE06 single point, with its SCF unconverged (80 atoms, 3 k-points, spin-polarised, cell with vacuum): 11 min on 32 vCPUs (AMD EPYC).", "r²SCAN+U single point, with its SCF unconverged (120 atoms, 8 k-points, spin-polarised, cell with vacuum): 31 min on 32 vCPUs (AMD EPYC).", "r²SCAN+U single point (120 atoms, 8 k-points, spin-polarised, cell with vacuum): 53 min on 32 vCPUs (AMD EPYC).", "Together these used 251 vCPU-hours.", "These runs were for 4 cuts of its faces together."]}}